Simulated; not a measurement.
{"formula": "Ba5Sb4", "space_group": "Cmce", "property": "orbital make-up of the electronic states", "method": {"name": "r²SCAN+rVV10, with Löwdin's projections of the states", "program": "our DFT code", "known_error": "In our tests on 61 crystals, our DFT code and VASP agreed within 0.05 eV on a centre and 1 point on a share nine times in ten, but another choice of orbitals often changes a share by 10 to 60% of itself, and typically moves a centre by 0.1 eV, or by 0.3 for an early metal's d and 0.7 for a metal's p."}, "notes": ["Our DFT code projects the states on free atoms' orbitals, made orthogonal by Löwdin's method, and our own script averages over energy, so counts and shares are approximate.", "A shell's centre is the mean energy of the middle 80% of its filled states, over all its element's atoms, and its marks are the means around their 10% and 90% points. Its count includes its share of the bonds, so a formally empty shell has one too.", "Energies are from the valence-band top, and states are counted down to −17 eV. A shell may have gaps between its marks, so its centre is a mean and needn't be a level. Weight in a distant band can pull a mark far out, and the centre too.", "The shares of the highest filled and the lowest empty state are means over any states that are degenerate with them. Those within 0.3 eV can differ, since a flatter band nearby can outweigh that state.", "The rest of the states lies in shells that aren't named, such as most elements' outer s, or in no orbital, as between the atoms. Most metals' empty p shells aren't projected on, so their neighbours' counts and shares take in part of that weight.", "The empty d shell of Ba is projected on for the shares, and not for the counts.", "The d shell of Ba is wide enough to take in part of the neighbours' states, so its weight in the filled states can be too high.", "These states are calculated without spin–orbit coupling, which would split Ba 5p and Sb 5p."], "caution": "The crystal's structure or ground state is in some doubt; see the notes after the results.", "values": {"filled_shells": {"Ba 5p": {"electrons_per_atom": 6.0, "centre_eV": -13.73, "lower_mark_eV": -14.1, "upper_mark_eV": -13.5}, "Sb 5s": {"electrons_per_atom": 1.8, "centre_eV": -8.28, "lower_mark_eV": -9.9, "upper_mark_eV": -7.6}, "Sb 5p": {"electrons_per_atom": 4.7, "centre_eV": -1.46, "lower_mark_eV": -3.2, "upper_mark_eV": -0.6}}, "shares_within_0.3_eV_of_the_valence_band_top_percent": {"Sb 5p": 76, "Ba 5d": 19, "the rest": 5}, "shares_within_0.3_eV_of_the_conduction_band_bottom_percent": {"Ba 5d": 50, "Sb 5p": 37, "Sb 5s": 5, "the rest": 8}, "shares_of_the_highest_filled_state_percent": {"Sb 5p": 84, "Ba 5d": 9, "the rest": 6}, "shares_of_the_lowest_empty_state_percent": {"Ba 5d": 46, "Sb 5p": 36, "Sb 5s": 7, "the rest": 11}}, "structure": {"cell": {"a": 17.788, "b": 9.055, "c": 9.102}, "sites": [["Ba", "4a", 0, 0, 0], ["Ba", "16g", 0.1462, 0.1697, 0.3342], ["Sb", "8d", 0.1988, 0, 0], ["Sb", "8f", 0, 0.1128, 0.6127]], "relaxed_in": "r²SCAN+rVV10", "starting_structure": "a calculated one from the Materials Project"}, "ground_state": {"method": "r²SCAN+rVV10", "program": "our DFT code", "energy_above_hull_meV_per_atom": 0, "magnetic_order": "none"}, "notes_on_the_results": {"notes": ["The highest energy at which Ba 5p holds most of the states is −13.45 eV, and the next band begins 3.45 eV above that.", "The remaining notes are on the crystal's structure and ground state.", "The crystal's relaxation began in space group Pnma with 36 atoms in the primitive cell, and ended within 0.03 Å of the higher symmetry of space group Cmce.", "In r²SCAN+rVV10, a gap as narrow as this crystal's is often half the real one, or less."]}, "run_times": {"this_property": ["Our DFT code, r²SCAN+rVV10 single point with density of states, 2 runs (18 atoms, 4×4×4 k-mesh, 294-point k-mesh for the density of states): 72 s to 1.7 min each on 16 vCPUs.", "Of these, the runs added for the analysis of the shells (methods run: r²SCAN+rVV10) used 27 vCPU-minutes.", "Of these, the runs added for the analysis of the band edges (methods run: r²SCAN+rVV10) used 19 vCPU-minutes.", "A calculation may also rest on runs that weren't added for it."]}}